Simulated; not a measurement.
{"subject": "A step of wet etching: the Si–Ge bond of Si(GeH₃)(OH)₂–GeH₃, attacked in water by HO₂⁻, as an oxidant, with 6 further water molecules", "context": "The cluster is a free molecule that stands for one site of SiGe, with no lattice to hold it. The etchant is met in the SC-1 clean. Clusters and etchants are crossed systematically, so this needn't be a workable etch, and one step's rate isn't a film's etch rate.", "cluster_smiles": "O[Si:1](O)([GeH3])[GeH3:2]", "etchant_smiles": "[O-:3][OH:4]", "numbered_atoms": "1 is the centre, 2 leaves it, and 3 or an atom like it attacks, and parts from 4. Protons on N, O, S and halogens are free to move, so the names are of the starting forms.", "total_charge": -1, "method": {"search": "A learned potential (OrbMol-v2), with a correction for the solvent that we fitted to DFT, searched at random for the complexes, intermediates and saddles, with protons passing directly or by way of the other molecules. It kept only paths on which the named etchant breaks the named bond, though a water may bind the centre too, and which leave the cluster's other bonds whole. So an attack by another of the molecules, on another bond or on a capping group may be faster. Most of that search ran on a quicker network that we taught to copy the potential, which then refined the lowest. All structures are closed shells, so no path by way of radicals, or of the solid's own electrons and holes, was searched.", "structures_and_vibrations": "B3LYP-D4 in PySCF, in a C-PCM continuum of water with SMD's radii (but at least 2 Å for metals), then converged the lowest candidates, followed each saddle downhill to both its ends by relaxations in short steps, and gave the vibrations, by differences of its forces. Its basis is def2-SVP on H to F, and def2-TZVP on heavier atoms without the main groups' f functions, with diffuse functions on N, chalcogens and halogens. Every structure, vibration and energy here is from DFT or beyond. ", "energies": "Final energies are single points by PySCF, in the def2-TZVPD basis with density fitting, in SMD's continuum of water at 25 °C, with SMD18's radii for Br and I and at least 2 Å for each metal. Elements past Kr have def2's scalar-relativistic core potentials, and there is no other relativity, no spin–orbit coupling and no counterpoise correction. The second continuum is C-PCM, with 1.2 times the van der Waals radii (1.32 Å for H, and at least 2.4 Å for metals) and no surface tensions. The values in a vacuum are on the same structures. There most ions with two or more negative charges don't bind their last electrons, which only the basis holds in. CCSD(T) is a composite estimate of its basis limit in a vacuum, with ωB97M-V's solvation energy added: Hartree–Fock in quadruple zeta, MP2's correlation extrapolated from triple and quadruple zeta (both by PySCF), and Psi4's DLPNO-CCSD(T) less its local MP2 in triple zeta, with its normal cut-offs, but for a tight one on pairs and looser ones on triples. The bases are jun-cc-pV(n+d)Z for H, B to F and Al to Cl, cc-pwCVnZ for the d block, and aug-cc-pwCVnZ less its highest diffuse shell for the heavier p block, with core potentials from Cu on. The d block's outer cores and the heavier p block's d shells are correlated, and other cores are frozen. On 14 small reactions of ours, the local approximation was 0.014 eV (0.6% of their mean size) from canonical CCSD(T) on average, and at most 0.04 eV (3%), and bound every complex a little too weakly.", "charges_and_bond_orders": "Charges, Wiberg's bond orders (both in intrinsic atomic orbitals) and frontier levels are ωB97M-V's in SMD. Atoms are numbered by their lines in that point's own structure, and angles are in degrees.", "free_energies": "A free energy adds to each method's energy the zero-point and thermal terms of a rigid rotor and harmonic oscillator, with Grimme's free-rotor entropy for soft modes, at 1 mol/L. Each state is the lowest arrangement that was found for it, with no symmetry number or entropy of conformers, so values are for one bond. Changes of conformer and of hydrogen bonds, the moves of protons away from an intermediate's centre or within the reactants' and products' complexes, and a metal's uptake of water are all taken to be fast.", "barriers_and_rates": "The barrier is the largest rise in free energy along the path, from the separate reactants, their complex, or any intermediate that is reached before that rise's top. B3LYP-D4, with estimated thermal terms, judges which minima off the path are so reached. But where such a minimum seemed deep enough to raise the barrier, and its way in lay within about 30 kJ/mol of that top, ωB97M-V at 25 °C settles it for all methods. Every method's barrier is along the path that is lowest by ωB97M-V, which needn't be its own lowest. Rates are Eyring's, with no tunnelling or recrossing. The continuum is that of pure water at 25 °C at every temperature, which is a rough stand-in for a hot or concentrated bath, and its own entropy is counted in the energy. Bringing molecules together costs a gas's entropy here, so a barrier from the separate reactants probably grows too fast with temperature, by roughly 15 kJ/mol in 100 K, and these rates give no reliable activation energy."}, "known_errors": "These calculations missed their check against measurements, in every method. On 31 measured rates of molecules in water, ωB97M-V's barriers are 13 kJ/mol (17%) off on average, which is over a hundredfold in rate. It orders 49 of 53 clearly different pairs of molecules' rates rightly, but its differences are about as far off as the measured ones are large. Against 19 etch rates of Si, Ge and their compounds, each taken as one site's barrier, it's 27 kJ/mol (30%) off, and orders only 16 of 21 clear pairs rightly, so it doesn't predict selectivities. Its 22 activation energies are 30 kJ/mol (51%) too low on average. No molecule tested an oxidation, fluoride's attack on Si, or any bond of Si or Ge but Si–O, and nothing tested HfO₂, ZrO₂, a low-k film or any III–V compound but AlN. For bonds of Ge, ωB97M-V rightly makes SiGe slower than Si in TMAH, but with a barrier 40 kJ/mol (46%) too high. That of Ge in H₂O₂ is 57 (83%) too high, which wrongly makes it slower than Si there, though it really etches far faster. In our oxidations by peroxides, ωB97M-V is on average 14 kJ/mol (about 12% of the barrier) above CCSD(T) at 100 highest saddles whose O–O is over 1.7 Å, by up to 49, but on average level with it at 292 shorter ones. So a barrier with a long O–O is probably too high, and its choice between two mechanisms with unlike O–O lengths is unreliable. The products' complex is the lowest oxidised form that was found, which may lie further steps beyond the last saddle. In our own tests, three new searches in place of the one, with an earlier and less thorough way of following them up, moved 102 barriers by 4 kJ/mol (6%) on average, 13 of them by over 10, and by at most 26. Converging and vibrating the structures again in a triple-zeta basis on every atom moved 21 smaller cases' barriers by 1.2 kJ/mol (1.4%) on average, and by at most 4. The forces leave out the grid's response. Adding it, on a finer grid, moved 34 structures' free energies by 0.3 kJ/mol on average (0.4% of a typical barrier), and by at most 3.", "separate_reactants": {"about": "The zero of every level is the cluster alone at 1 mol/L, and the etchant together with its waters at 1 mol/L, each in the continuum. The etchant's waters are arranged as in a further search, for forms with fewer hydrogen bonds, whose softer vibrations lower the free energy. ", "cluster": {"centre": "Si2", "centre's_charge": 1.14, "centre's_neighbours": [{"atoms": "Si2–Ge5", "group": "GeH₃, which leaves", "length_ang": 2.399, "bond_order": 0.91, "charge": 0.15}, {"atoms": "Si2–O1", "group": "OH", "length_ang": 1.664, "bond_order": 0.75, "charge": -0.91, "hydrogen_bonds_accepted": 0, "angle_from_the_leaving_atom": 110}, {"atoms": "Si2–O3", "group": "OH", "length_ang": 1.664, "bond_order": 0.75, "charge": -0.91, "hydrogen_bonds_accepted": 0, "angle_from_the_leaving_atom": 110}, {"atoms": "Si2–Ge4", "group": "GeH₃", "length_ang": 2.386, "bond_order": 0.94, "charge": 0.19, "angle_from_the_leaving_atom": 115}], "highest_filled_eV": -9.09, "lowest_empty_eV": 0.843}, "etchant_with_its_waters": {"molecules": "HO₂⁻ + 6 H₂O", "highest_filled_eV": -8.924}}, "mechanism": "oxidation in several steps", "lowest_path_found": [{"point": "the reactants' complex", "molecules": "Ge₂SiH₇O₂⁻ + H₂O₂ + 6 H₂O", "free_energy_at_25_C_kJ_per_mol": {"ωB97M-V": -4.8, "PBE0-D3(BJ)": -13.6, "r²SCAN-D4": -14.4, "LC-ωPBE-D3(BJ)": -2.7, "ωB97M-V in C-PCM": -14.8}, "energy_without_thermal_terms_by_ωB97M-V_kJ_per_mol": -91.5, "centre": "Si2", "centre's_charge": 1.14, "centre's_neighbours": [{"atoms": "Si2–Ge5", "group": "GeH₃, which leaves", "length_ang": 2.406, "bond_order": 0.9, "charge": 0.13}, {"atoms": "Si2–O1", "group": "OH", "length_ang": 1.675, "bond_order": 0.72, "charge": -0.9, "hydrogen_bonds_accepted": 1, "angle_from_the_leaving_atom": 104}, {"atoms": "Si2–O3", "group": "O", "length_ang": 1.609, "bond_order": 0.92, "charge": -1.02, "hydrogen_bonds_accepted": 3, "angle_from_the_leaving_atom": 112}, {"atoms": "Si2–Ge4", "group": "GeH₃", "length_ang": 2.411, "bond_order": 0.88, "charge": 0.11, "angle_from_the_leaving_atom": 109}]}, {"point": "saddle 1", "what": "Between the two ends of its descents, Si2–O6 forms.", "unstable_mode_per_cm": "117i", "that_mode_mostly_changes": ["Si2–O6"], "free_energy_at_25_C_kJ_per_mol": {"ωB97M-V": 33.8, "PBE0-D3(BJ)": 33.9, "r²SCAN-D4": 27.4, "LC-ωPBE-D3(BJ)": 43.6, "ωB97M-V in C-PCM": 15.3}, "energy_without_thermal_terms_by_ωB97M-V_kJ_per_mol": -52.7, "centre": "Si2", "centre's_charge": 1.16, "centre's_neighbours": [{"atoms": "Si2–Ge5", "group": "GeH₃, which leaves", "length_ang": 2.394, "bond_order": 0.89, "charge": 0.16}, {"atoms": "Si2–O1", "group": "OH", "length_ang": 1.677, "bond_order": 0.72, "charge": -0.87, "hydrogen_bonds_accepted": 1, "angle_from_the_leaving_atom": 116}, {"atoms": "Si2–O3", "group": "OH", "length_ang": 1.672, "bond_order": 0.73, "charge": -0.89, "hydrogen_bonds_accepted": 1, "angle_from_the_leaving_atom": 119}, {"atoms": "Si2–Ge4", "group": "GeH₃", "length_ang": 2.429, "bond_order": 0.84, "charge": 0.09, "angle_from_the_leaving_atom": 104}, {"atoms": "Si2–O6", "group": "O(O)", "length_ang": 2.302, "bond_order": 0.22, "charge": -0.54, "hydrogen_bonds_accepted": 2, "angle_from_the_leaving_atom": 78}]}, {"point": "intermediate 1", "what": "an adduct", "molecules": "Ge₂SiH₉O₄⁻ + 6 H₂O", "free_energy_at_25_C_kJ_per_mol": {"ωB97M-V": 4.3, "PBE0-D3(BJ)": 7.9, "r²SCAN-D4": -3.7, "LC-ωPBE-D3(BJ)": 22.4, "ωB97M-V in C-PCM": -10.2}, "energy_without_thermal_terms_by_ωB97M-V_kJ_per_mol": -82.0, "centre": "Si2", "centre's_charge": 1.27, "centre's_neighbours": [{"atoms": "Si2–Ge5", "group": "GeH₃, which leaves", "length_ang": 2.438, "bond_order": 0.81, "charge": 0.1}, {"atoms": "Si2–O1", "group": "OH", "length_ang": 1.69, "bond_order": 0.69, "charge": -0.89, "hydrogen_bonds_accepted": 1, "angle_from_the_leaving_atom": 120}, {"atoms": "Si2–O3", "group": "OH", "length_ang": 1.7, "bond_order": 0.67, "charge": -0.88, "hydrogen_bonds_accepted": 1, "angle_from_the_leaving_atom": 123}, {"atoms": "Si2–Ge4", "group": "GeH₃", "length_ang": 2.503, "bond_order": 0.73, "charge": 0.01, "angle_from_the_leaving_atom": 92}, {"atoms": "Si2–O6", "group": "O(O)", "length_ang": 1.821, "bond_order": 0.5, "charge": -0.55, "hydrogen_bonds_accepted": 1, "angle_from_the_leaving_atom": 83}]}, {"point": "saddle 2", "what": "Between the two ends of its descents, Ge5–O6 forms, Si2–Ge5 breaks, O6–O7 breaks and H15 moves from O3 to O7.", "unstable_mode_per_cm": "447i", "that_mode_mostly_changes": ["O6–O7", "Ge5–O6"], "free_energy_at_25_C_kJ_per_mol": {"ωB97M-V": 31.8, "PBE0-D3(BJ)": 17.8, "r²SCAN-D4": -7.3, "LC-ωPBE-D3(BJ)": 60.2, "ωB97M-V in C-PCM": 9.6}, "energy_without_thermal_terms_by_ωB97M-V_kJ_per_mol": -47.3, "centre": "Si2", "centre's_charge": 1.32, "centre's_neighbours": [{"atoms": "Si2–Ge5", "group": "GeH₃(O), which leaves", "length_ang": 2.55, "bond_order": 0.61, "charge": 0.11}, {"atoms": "Si2–O1", "group": "OH", "length_ang": 1.684, "bond_order": 0.68, "charge": -0.89, "hydrogen_bonds_accepted": 1, "angle_from_the_leaving_atom": 109}, {"atoms": "Si2–O3", "group": "OH", "length_ang": 1.707, "bond_order": 0.66, "charge": -0.9, "hydrogen_bonds_accepted": 1, "angle_from_the_leaving_atom": 141}, {"atoms": "Si2–Ge4", "group": "GeH₃", "length_ang": 2.453, "bond_order": 0.79, "charge": 0.07, "angle_from_the_leaving_atom": 91}, {"atoms": "Si2–O6", "group": "O(Ge)(O)", "length_ang": 1.736, "bond_order": 0.61, "charge": -0.59, "hydrogen_bonds_accepted": 0, "angle_from_the_leaving_atom": 69}], "other_changing_bonds": [{"atoms": "Ge5–O6", "length_ang": 2.526, "bond_order": 0.17}, {"atoms": "O6–O7", "length_ang": 1.642, "bond_order": 0.8}]}, {"point": "the products' complex", "molecules": "Ge₂SiH₇O₃⁻ + 7 H₂O", "free_energy_at_25_C_kJ_per_mol": {"ωB97M-V": -463.4, "PBE0-D3(BJ)": -447.4, "r²SCAN-D4": -458.6, "LC-ωPBE-D3(BJ)": -453.9, "ωB97M-V in C-PCM": -469.7}, "energy_without_thermal_terms_by_ωB97M-V_kJ_per_mol": -551.1, "centre": "Si2", "centre's_charge": 1.52, "centre's_neighbours": [{"atoms": "Si2–Ge5", "group": "GeH₃(O), which leaves", "length_ang": 3.182, "bond_order": 0, "charge": 0.81}, {"atoms": "Si2–O1", "group": "OH", "length_ang": 1.659, "bond_order": 0.74, "charge": -0.94, "hydrogen_bonds_accepted": 0}, {"atoms": "Si2–O3", "group": "O", "length_ang": 1.596, "bond_order": 0.93, "charge": -1.03, "hydrogen_bonds_accepted": 3}, {"atoms": "Si2–Ge4", "group": "GeH₃", "length_ang": 2.393, "bond_order": 0.86, "charge": 0.1}, {"atoms": "Si2–O6", "group": "O(Ge)", "length_ang": 1.674, "bond_order": 0.68, "charge": -0.95, "hydrogen_bonds_accepted": 2}], "imaginary_modes_counted_as_real_per_cm": ["43i"]}], "barrier": {"at_25_C_kJ_per_mol": {"ωB97M-V": 38.6, "PBE0-D3(BJ)": 47.5, "r²SCAN-D4": 41.8, "LC-ωPBE-D3(BJ)": 62.8, "ωB97M-V in C-PCM": 30.1}, "range_over_the_methods_kJ_per_mol": 32.7, "that_range_as_percent_of_ωB97M-V's_barrier": 85, "by_ωB97M-V_it_runs": "from the reactants' complex to saddle 1", "its_parts_by_ωB97M-V_kJ_per_mol": {"energy_in_a_vacuum": 16.3, "the_continuum": 22.5, "zero_point_energy": -1.4, "thermal_enthalpy": -1.4, "minus_T_times_entropy": 2.6}, "the_same_rise_by_the_structures'_B3LYP-D4_kJ_per_mol": 49.4}, "rates": [{"celsius": 25, "barrier_by_ωB97M-V_kJ_per_mol": 38.6, "log10_of_the_rate_per_second_with_1_mol_per_L_of_etchant": {"ωB97M-V": 6.0, "PBE0-D3(BJ)": 4.5, "r²SCAN-D4": 5.5, "LC-ωPBE-D3(BJ)": 1.8, "ωB97M-V in C-PCM": 7.5}, "log10_of_the_dilute_rate_constant_from_the_separate_reactants_by_ωB97M-V_L_per_mol_s": 6.9}, {"celsius": 80, "barrier_by_ωB97M-V_kJ_per_mol": 47.0, "log10_of_the_rate_per_second_with_1_mol_per_L_of_etchant": {"ωB97M-V": 5.9, "PBE0-D3(BJ)": 5.8, "r²SCAN-D4": 6.7, "LC-ωPBE-D3(BJ)": 2.1, "ωB97M-V in C-PCM": 8.4}}], "net_reaction": {"about": "That bond's reaction with the neutral reagent, between separate molecules in the continuum with no explicit water, each at 1 mol/L but for water, which is pure. The path's own products may differ from these, as by taking up water. Against eight measured equilibria, ωB97M-V's net reactions are 28 kJ/mol (109%) too favourable for the four in which HF replaces a borate's OH, and 6 (47%) off on average for the rest.", "smiles": "OO + O[Si](O)([GeH3])[GeH3] >> O + O[Si](O)([GeH3])[O][GeH3]", "free_energy_at_25_C_kJ_per_mol": {"ωB97M-V": -470.1, "PBE0-D3(BJ)": -449.2, "r²SCAN-D4": -461.9, "LC-ωPBE-D3(BJ)": -463.4, "CCSD(T)": -476.9, "ωB97M-V in C-PCM": -467.3}, "energy_without_thermal_terms_by_ωB97M-V_kJ_per_mol": -485.3}, "starts_in_the_search": 8127, "series": ["Si–GeH₃, with OH or GeH₃ on the centre, in which what changes is the number of GeH₃ groups on the centre", "Si(GeH₃)–GeH₃, with H or OH on the centre, in which what changes is the number of OH groups on the centre", "Si(GeH₃)–GeH₃, with OH or F on the centre, in which what changes is the number of F groups on the centre", "M(OH)₂ with two M′H₃ groups, one of which leaves, in which what changes is the elements M and M′", "Si(GeH₃)(OH)₂–GeH₃ with each etchant"], "structures_ang": {"the separate cluster": ["O -1.335 -1.035 1.150", "Si -0.541 0.064 0.185", "O -1.574 1.255 -0.349", "Ge 1.015 1.164 1.622", "Ge 0.428 -1.064 -1.697", "H -1.884 -1.717 0.731", "H -2.167 1.060 -1.092", "H 0.290 1.842 2.804", "H 2.030 0.153 2.190", "H 1.793 2.245 0.845", "H 1.190 -0.071 -2.600", "H 1.421 -2.152 -1.238", "H -0.665 -1.744 -2.552"], "the reactants' complex": ["O 0.820 0.346 -1.453", "Si 0.375 -0.944 -0.482", "O -0.461 -0.527 0.827", "Ge -0.894 -2.457 -1.866", "Ge 2.475 -1.976 0.078", "O -0.923 1.835 1.864", "O -0.956 2.791 0.784", "O -1.211 1.177 -3.008", "O 0.964 -0.561 3.073", "O 1.579 2.554 0.034", "O 2.719 1.397 2.275", "O -2.852 1.688 -0.922", "O -3.104 -0.649 0.567", "H 0.109 0.686 -2.065", "H -0.753 0.951 1.400", "H -0.092 -2.936 -3.101", "H -2.204 -1.833 -2.410", "H -1.308 -3.732 -1.092", "H 3.542 -0.968 0.570", "H 3.093 -2.710 -1.138", "H 2.319 -3.036 1.195", "H 0.003 2.807 0.480", "H -1.540 0.398 -3.482", "H -1.880 1.342 -2.290", "H 1.403 -1.421 3.148", "H 0.403 -0.625 2.246", "H 2.004 2.161 0.836", "H 1.404 1.781 -0.552", "H 2.112 0.676 2.583", "H 3.505 0.929 1.955", "H -3.035 0.840 -0.451", "H -2.189 2.136 -0.348", "H -3.321 -1.443 0.057", "H -2.109 -0.679 0.689"], "saddle 1": ["O 0.184 -1.268 -0.278", "Si 0.478 -0.028 -1.368", "O 1.251 1.352 -0.827", "Ge 2.443 -1.044 -2.371", "Ge -1.067 0.136 -3.189", "O -1.317 1.001 -0.359", "O -0.923 2.192 0.385", "O -2.190 -0.884 1.174", "O 2.668 0.905 1.591", "O -0.473 -1.222 3.322", "O -3.749 1.829 -1.143", "O 1.858 -1.776 1.800", "O 0.154 1.441 2.743", "H -0.660 -1.249 0.226", "H 0.620 1.973 -0.386", "H 3.065 -0.194 -3.515", "H 3.615 -1.297 -1.378", "H 2.159 -2.428 -3.018", "H -2.444 -0.482 -2.855", "H -1.310 1.606 -3.602", "H -0.548 -0.600 -4.452", "H -0.628 1.847 1.275", "H -2.987 -1.286 0.799", "H -1.995 -0.055 0.627", "H 2.317 1.079 0.691", "H 2.556 -0.064 1.702", "H 0.347 -1.554 2.898", "H -1.141 -1.229 2.601", "H -2.841 1.511 -0.877", "H -4.117 2.215 -0.335", "H 2.379 -2.587 1.708", "H 1.326 -1.698 0.969", "H 1.077 1.327 2.416", "H -0.105 0.534 3.030"], "intermediate 1": ["O 0.068 -1.062 -0.328", "Si -0.150 0.253 -1.368", "O 0.715 1.672 -1.011", "Ge 1.794 -0.533 -2.736", "Ge -1.662 0.078 -3.272", "O -1.650 0.855 -0.531", "O -1.500 1.302 0.873", "O 0.764 -0.617 3.487", "O 2.914 1.348 0.674", "O 2.336 -1.336 1.231", "O -3.812 -0.861 -0.387", "O -1.456 -1.148 2.013", "O 0.825 1.896 2.454", "H -0.588 -1.184 0.391", "H 0.211 2.322 -0.494", "H 1.570 -1.884 -3.490", "H 2.252 0.427 -3.881", "H 3.118 -0.792 -1.946", "H -1.763 -1.408 -3.709", "H -3.124 0.592 -3.178", "H -1.032 0.811 -4.487", "H -1.629 0.455 1.373", "H 0.801 0.346 3.243", "H 0.881 -0.661 4.448", "H 2.245 1.481 -0.035", "H 2.850 0.384 0.868", "H 1.913 -1.208 2.105", "H 1.575 -1.302 0.604", "H -4.222 -0.824 -1.263", "H -3.042 -0.248 -0.458", "H -2.178 -1.658 2.407", "H -0.739 -1.078 2.691", "H 0.084 1.788 1.821", "H 1.629 1.794 1.893"], "saddle 2": ["O -0.771 -0.311 -0.409", "Si -0.550 1.143 -1.229", "O 0.382 2.199 -0.266", "Ge 1.403 0.516 -2.575", "Ge -2.024 1.132 -3.310", "O -2.042 1.976 -0.930", "O -2.169 2.645 0.564", "O -0.124 -0.270 3.298", "O 3.267 -1.014 0.578", "O 0.428 -2.931 2.678", "O 0.918 -2.313 0.054", "O -2.314 0.137 1.799", "O 1.808 1.027 1.818", "H -1.438 -0.278 0.318", "H -0.225 2.721 0.299", "H 1.312 -0.924 -3.152", "H 1.569 1.426 -3.826", "H 2.785 0.584 -1.858", "H -3.523 0.732 -3.208", "H -2.003 2.480 -4.083", "H -1.408 0.099 -4.306", "H -2.346 1.828 1.086", "H 0.574 0.208 2.782", "H 0.066 -1.224 3.142", "H 2.468 -1.541 0.330", "H 3.533 -0.584 -0.250", "H -0.360 -3.491 2.744", "H 0.574 -2.807 1.708", "H 0.851 -2.964 -0.660", "H 0.283 -1.579 -0.177", "H -1.559 -0.018 2.435", "H -3.071 -0.361 2.140", "H 1.340 1.436 1.053", "H 2.366 0.322 1.415"], "the products' complex": ["O 0.891 -1.877 -0.024", "Si 0.627 -0.449 -0.826", "O 0.934 0.850 0.050", "Ge 2.025 -0.563 -2.764", "Ge -1.903 -1.580 -2.392", "O -0.976 -0.427 -1.309", "O -0.660 1.641 2.072", "O -2.461 -0.215 1.142", "O 2.691 0.545 2.014", "O 0.696 3.259 -0.998", "O -1.829 2.252 -1.770", "O -0.754 -2.075 2.184", "O 0.691 -0.243 3.771", "H 0.341 -2.034 0.783", "H -0.084 1.387 1.298", "H 1.965 -1.916 -3.512", "H 1.650 0.527 -3.797", "H 3.512 -0.329 -2.403", "H -2.117 -2.868 -1.585", "H -3.208 -0.835 -2.686", "H -1.042 -1.807 -3.642", "H -0.278 1.116 2.807", "H -1.948 0.528 1.547", "H -2.088 -0.264 0.237", "H 2.074 0.653 1.229", "H 3.325 -0.136 1.746", "H 0.658 3.875 -0.252", "H 0.836 2.354 -0.582", "H -1.007 2.732 -1.528", "H -1.593 1.314 -1.612", "H -1.493 -1.494 1.862", "H -1.161 -2.917 2.437", "H 0.218 -0.964 3.304", "H 1.469 -0.043 3.198"]}, "run_times": ["search by a learned potential (OrbMol-v2) plus a model of solvation (34 atoms): 767 s on 32 vCPUs (AMD EPYC).", "convergence of saddles, with the descents to their ends, by B3LYP-D4 in C-PCM water, in PySCF, 2 runs (34 atoms): 1,319 to 1,525 s each on 16 vCPUs (AMD EPYC).", "relaxation of the lowest candidates by B3LYP-D4 in C-PCM water, in PySCF, 3 runs (34 atoms): 615 to 1,097 s each on 16 vCPUs (AMD EPYC, Intel Xeon).", "vibrations by B3LYP-D4 in C-PCM water, in PySCF, 5 runs (34 atoms): 1,126 to 2,482 s each on 32 vCPUs (AMD EPYC, Intel Xeon).", "search by a learned potential (OrbMol-v2) plus a model of solvation, 3 runs (13 to 21 atoms): 92 to 917 s each on 16 vCPUs (AMD EPYC, Intel Xeon).", "relaxation of the lowest candidates by B3LYP-D4 in C-PCM water, in PySCF, 5 runs (3 to 21 atoms): 17 to 841 s each on 4 vCPUs (AMD EPYC).", "vibrations by B3LYP-D4 in C-PCM water, in PySCF, 3 runs (13 to 21 atoms): 135 to 324 s each on 16 vCPUs (AMD EPYC, Intel Xeon).", "search by a learned potential (OrbMol-v2) plus a model of solvation, 2 runs (3 to 4 atoms): 10 to 60 s each on 4 vCPUs (AMD EPYC).", "vibrations by B3LYP-D4 in C-PCM water, in PySCF, 2 runs (3 to 4 atoms): 7 to 13 s each on 4 vCPUs (AMD EPYC).", "def2-TZVPD single points in PySCF, in four functionals in SMD water, and in ωB97M-V also in C-PCM and a vacuum, 5 runs (34 atoms): 1,197 to 1,315 s each on 8 vCPUs (AMD EPYC, Intel Xeon).", "def2-TZVPD single points in PySCF, in four functionals in SMD water, and in ωB97M-V also in C-PCM and a vacuum, 5 runs (3 to 21 atoms): 18 to 374 s each on 4 vCPUs (AMD EPYC, Intel Xeon)."]}